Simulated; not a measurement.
{"formula": "ZrCoSb", "space_group": "F-43m", "property": "relaxed structure and ground state", "method": {"name": "revPBE+D3", "program": "dft", "in_general": "The crystal is relaxed with density functional theory in a plane-wave PAW code, using revPBE+D3, with spin. That is revPBE, a GGA functional, with the D3(BJ) correction for dispersion forces. DFT starts from a learned potential's guess (PET-MAD or PET-OMat) where that lies near the starting structure, and from the starting structure too where the guess goes far. A few collinear magnetic orders are tried wherever a moment survives, and the relaxation keeps the starting symmetry unless such an order lowers it. All this is at 0 K, for perfectly ordered crystals, without zero-point energy, spin–orbit coupling or a Hubbard U."}, "values": {"volume_Å3_per_atom": 17.99, "density_g_per_cm3": 8.37, "formation_energy_eV_per_atom": -0.833, "band_gap_eV": 1.1, "least_direct_gap_eV": 1.81, "magnetic_order": "none"}, "structure": {"cell": {"a": 5.999}, "sites": [["Zr", "4a", 0, 0, 0], ["Co", "4c", 0.25, 0.25, 0.25], ["Sb", "4b", 0.5, 0.5, 0.5]], "relaxed_in": "revPBE+D3", "starting_structure": "a calculated one from the Open Quantum Materials Database", "before_relaxation": {"space_group": "F-43m", "cell": {"a": 6.069}, "sites": [["Zr", "4a", 0, 0, 0], ["Co", "4c", 0.25, 0.25, 0.25], ["Sb", "4b", 0.5, 0.5, 0.5]]}}, "notes_on_the_results": {"notes": ["Relaxed ZrCoSb: space group F-43m, 3 atoms in the primitive cell, 17.99 Å³ per atom, 8.37 g/cm³", "Neighbours: Zr has 4 Co at 2.60 Å and 6 Sb at 3.00 Å. Co has 4 Sb at 2.60 Å and 4 Zr at 2.60 Å. Sb has 4 Co at 2.60 Å and 6 Zr at 3.00 Å.", "Formation energy: −0.833 eV per atom, from hcp Zr (space group P6_3/mmc), ferromagnetic hcp Co (space group P6_3/mmc) and rhombohedral Sb (space group R-3m).", "Magnetism: no moments survive from a start with parallel spins.", "Band gap (revPBE+D3): 1.10 eV, indirect, from L to X. The least direct gap is 1.81 eV, at a point near k = (1, 0.12, 0.02). Here k is in the reciprocal axes of the conventional cell."]}, "run_times": {"this_calculation": ["The learned potential PET-OMat, first guess at the structure, which DFT may not use (3 atoms): 7 s on 4 vCPUs (Intel Xeon).", "revPBE+D3 single point, 2 runs (3 atoms): 5 s (6×6×6 k-mesh, spin-polarised) and 5 s (9×9×9 k-mesh) on 4 vCPUs (Intel Xeon).", "revPBE+D3 relaxation (3 atoms, 6×6×6 k-mesh, 5 steps): 4 s on 4 vCPUs (Intel Xeon).", "revPBE+D3 single point with band energies, 4 runs (3 atoms, 6×6×6 k-mesh): from 3 s (bands at 19 k-points) to 5 s (bands at 47 k-points) on 4 vCPUs, summing to 16 s.", "s-dftd3, D3 dispersion energies at several volumes (3 atoms): 1 s on 4 vCPUs (Intel Xeon).", "Together these used 2.5 vCPU-minutes."]}}